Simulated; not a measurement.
{"formula": "SrAlF5", "space_group": "P2_1/c", "property": "point defect", "of": {"defect": "Y on Sr's site", "site": ["Sr", "4e", 0.2642, 0.7202, 0.5395]}, "method": {"name": "HSE06 supercell at one k-point, with the atoms held where r²SCAN left them after a search in PBEsol, and corrected for its size", "program": "VASP 6.6.1, with our DFT code for the band gap and the permittivities, and pydefect 0.10.1 for the correction"}, "notes": ["Charges from +1 to −1 were calculated, in a supercell of 112 atoms whose images lie 11.6 Å apart. There, at one mean-value k-point, away from Γ, VASP relaxed twelve defect structures with PBEsol, and then, with r²SCAN, the best at each charge that the defect held. A relaxation stops, often at its first step in the second functional, once it is predicted to gain under 4 meV more in the first or 8 meV in the second, and that gain is counted. One that runs out of steps may have up to 50 meV left. The size correction (after Kumagai and Oba) uses a static permittivity of 6.6 to 7.2 by axis. Of two sites it is on the one that is lowest at a charge of +1, by 0.01 eV in PBEsol. Its other charges were started only there, and on another site its levels may differ.", "Only the nearest neighbours are listed, so longer bonds may be left out.", "The remaining notes are on the crystal's structure and ground state.", "The gap of a halide in r²SCAN is typically 25 to 35% too narrow, by our tests."], "caution": "Some of these results are doubtful; see the notes after them.", "structure": {"cell": {"a": 8.93, "b": 7.446, "c": 13.425, "beta": 127.51}, "sites": [["Sr", "4e", 0.1752, 0.2183, 0.3595], ["Sr", "4e", 0.2642, 0.7202, 0.5395], ["Al", "4e", 0.2961, 0.206, 0.6641], ["Al", "4e", 0.3052, 0.6962, 0.3133], ["F", "4e", 0.0747, 0.2142, 0.6367], ["F", "4e", 0.1179, 0.7303, 0.1507], ["F", "4e", 0.1517, 0.5616, 0.3314], ["F", "4e", 0.2226, 0.611, 0.8489], ["F", "4e", 0.2295, 0.0511, 0.5428], ["F", "4e", 0.2392, 0.1111, 0.0604], ["F", "4e", 0.3704, 0.0122, 0.7757], ["F", "4e", 0.3978, 0.1628, 0.3023], ["F", "4e", 0.458, 0.6901, 0.7865], ["F", "4e", 0.4906, 0.6811, 0.4766]], "relaxed_in": "r²SCAN", "starting_structure": "a measured one from the Crystallography Open Database"}, "values": {"host_band_gap_eV": 9.82, "stable_charges": [1, 0, -1], "transition_levels": [{"charges": "+1/0", "above_valence_band_eV": 8.89, "below_conduction_band_eV": 0.92}, {"charges": "0/-1", "above_valence_band_eV": 9.68, "below_conduction_band_eV": 0.14}]}, "ground_state": {"method": "r²SCAN", "program": "our DFT code", "energy_above_hull_meV_per_atom": 0, "magnetic_order": "none"}, "notes_on_the_results": {"notes": ["VASP then ran HSE06 on three of the defect's structures and on the perfect cell, with the atoms held. Those are the states that were stable in r²SCAN or might become so, and the hybrid hasn't tested any other charge. The valence-band top is the perfect cell's highest level, moved by r²SCAN's step from its k-point to the true top, and the gap of 9.8 eV is HSE06's by our DFT code.", "As the Fermi level rises through the gap, the defect's charge goes from +1 to 0, then −1. (+1/0) lies 8.89 eV above the valence-band top and 0.92 eV below the conduction-band bottom. (0/−1) lies 9.68 eV above the valence-band top and 0.14 eV below the conduction-band bottom.", "Counting from the valence-band top, the study from r²SCAN's energies, in the same gap, has (+1/0) at 8.78 eV; (0/−1) at 9.69 eV.", "At a charge of +1, it has 9 F at 2.29 to 2.66 Å, where Sr had 9 F at 2.49 to 2.67 Å. At a charge of 0, with one unpaired electron and 92% of the atoms' spin on one Y, it has 8 F at 2.32 to 2.80 Å, where Sr had 9 F at 2.49 to 2.67 Å (of which 1 F is now 2.98 Å away), and lies 0.3 Å off the site. At a charge of −1, it has 5 F at 2.24 to 2.72 Å, where Sr had 9 F at 2.49 to 2.67 Å (of which 4 F are now 2.91 to 3.54 Å away), and lies 0.9 Å off the site.", "In the study in r²SCAN, the last electron at a charge of −1 is bound hardly more deeply, if at all, than one that traps itself in the perfect crystal, which gains 0.47 eV with its self-interaction avoided. So it may belong or pass to the host, and that charge may not be stable. HSE06 often makes so wide a gap too narrow, by a few tenths of an eV or, in the widest, by over 2 eV, so levels may lie further from one edge or both than is given, and one just inside the true gap may be missed."], "on_the_method": {"known_error": "Twenty donors' levels were 0.13 eV from measured ones on average, but the eight deeper than 0.1 eV were 0.3 off and the worst 1.2."}}, "run_times": {"this_property": ["Our DFT code, r²SCAN single point (56 atoms, 18 k-points): 13 s on 16 vCPUs (Intel Xeon).", "Our DFT code, HSE06 single point with band energies (56 atoms, 8 k-points, bands at 2 k-points): 1.7 min on 32 vCPUs (AMD EPYC).", "Our DFT code, r²SCAN single point with band energies (56 atoms, 36 k-points, bands at 4 k-points): 33 s on 16 vCPUs (Intel Xeon).", "Our DFT code, r²SCAN DFPT Γ-point phonons, permittivity and Born charges with their ground state (56 atoms, 18 k-points, further k-points of its own for the field's response): 5.7 min on 16 vCPUs (Intel Xeon).", "pydefect, finite-size charge corrections, 13 runs: 2 s each on 4 vCPUs, summing to 26 s.", "Its runs, timed or not, include those on the perfect crystal, and the semilocal search for the defect's structures."]}}